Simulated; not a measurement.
{"series": "on β-Si₃N₄(0001) with 6.0 NH₂ and 6.0 NH per nm²: first a precursor of Si binds at N–H and loses Cl as HCl; and in this step NH₃ replaces the grafted group's Cl with NH₂, releasing HCl, helped by one NH₃ from the gas, which leaves bound to the hydrogen halide", "what_changes": "the rest of the precursor", "about": "These values are gathered from the members' own records, and the series may have further members that aren't given here. A pair of members is compared in the methods that have both. The methods disagree on it if two put it in opposite orders, each by more than any stated margin, and it's otherwise too close to tell if one is within that margin. Signs are counted likewise. A percentage is null where the mean size is within the margin. Agreement between methods doesn't show that they're right.", "quantities": [{"quantity": "the saddle's energy from the gas, in eV", "methods_and_checks": ["Plane-wave PAW DFT on slabs in VASP 6.6.1, with no zero-point terms. A learned potential proposed the structures, r²SCAN+rVV10 converged them, and any other method is a single point on those. This sort of step missed our check against measurements. Against 4 measured apparent activation energies, of silanes with silica's OH and of water with Al–CH₃, with zero-point terms added, r²SCAN+rVV10 was off by 0.27 eV on average (31% of their mean size), and too low in 2. On the same structures the error was 0.26 eV (30%) in HSE06-D3(BJ), 0.28 eV (33%) in rev-vdW-DF2, 0.48 eV (56%) in RPBE. Of 5 differences over 0.3 eV between those cases, r²SCAN+rVV10 had the right sign in 3, and was off by 0.45 eV (55%) on average. One reference was measured in supercritical CO₂, and one is our slope through two measured rates. No barrier of a metal precursor, or on a nitride, was checked. As a rough test of energies, one molecule's ligand exchanges in r²SCAN+rVV10 released this share of a whole cycle's measured heat, which includes the film's condensation: 72% for Al₂O₃. These checks, and any counts of repeated searches, are from calculations in our DFT code, another code. On our DFT code's structures for 81 cases, VASP's barriers and energies differed from that code's by a mean 0.016 eV in r²SCAN+rVV10 (1.4% of their mean size), by 0.009 eV or less in HSE06-D3(BJ) and RPBE (under 1%), and by 0.031 eV in rev-vdW-DF2 (3%). In the 38 quickest of 64 cases that were repeated whole, r²SCAN+rVV10's values differed by a median 0.013 eV (1%). But three of those searches ended with another path or site, and had values up to fourfold, or 1.5 eV, apart. RPBE has no dispersion term, so can put a state that dispersion binds, as it does a large adsorbed molecule, far too high. The methods' agreement is therefore also counted without it. A value “on a cluster” is a hybrid's on the slab, corrected to the named method on a cluster that is cut from it, and so isn't independent of that hybrid's."], "members": [{"member": "SiCl₄", "r²SCAN+rVV10": -0.12, "CCSD(T) on a cluster": 0.01, "HSE06-D3(BJ)": -0.04, "rev-vdW-DF2": -0.04, "RPBE": 0.73, "ωB97M-V on a cluster": -0.05}, {"member": "SiHCl₃", "r²SCAN+rVV10": -0.36, "CCSD(T) on a cluster": -0.27, "HSE06-D3(BJ)": -0.34, "rev-vdW-DF2": -0.31, "RPBE": 0.44, "ωB97M-V on a cluster": -0.33}, {"member": "Si₂Cl₆", "r²SCAN+rVV10": 0.0, "CCSD(T) on a cluster": 0.12, "HSE06-D3(BJ)": 0.05, "rev-vdW-DF2": 0.02, "RPBE": 0.83, "ωB97M-V on a cluster": 0.05}], "agreement": {"margin": 0.03, "all methods but CCSD(T) on a cluster and RPBE and ωB97M-V on a cluster": {"on_each_member's_sign": {"agree": 2, "disagree": 0, "too_close_to_tell": 1}, "on_each_pair's_order": {"agree": 3, "disagree": 0}}, "all methods": {"on_each_member's_sign": {"agree": 0, "disagree": 2, "too_close_to_tell": 1}, "on_each_pair's_order": {"agree": 3, "disagree": 0}}, "HSE06-D3(BJ) against r²SCAN+rVV10": {"on_each_member's_sign": {"agree": 2, "disagree": 0, "too_close_to_tell": 1}, "on_each_pair's_order": {"agree": 3, "disagree": 0}, "mean_difference": 0.05, "mean_absolute_difference_as_percent_of_the_mean_size": 31.2, "mean_absolute_difference_in_changes_between_members_as_percent_of_their_mean_size": 16.7}, "rev-vdW-DF2 against r²SCAN+rVV10": {"on_each_member's_sign": {"agree": 2, "disagree": 0, "too_close_to_tell": 1}, "on_each_pair's_order": {"agree": 3, "disagree": 0}, "mean_difference": 0.05, "mean_absolute_difference_as_percent_of_the_mean_size": 31.2, "mean_absolute_difference_in_changes_between_members_as_percent_of_their_mean_size": 16.7}, "CCSD(T) on a cluster against r²SCAN+rVV10": {"on_each_member's_sign": {"agree": 1, "disagree": 0, "too_close_to_tell": 2}, "on_each_pair's_order": {"agree": 3, "disagree": 0}, "mean_difference": 0.113, "mean_absolute_difference_as_percent_of_the_mean_size": 70.8, "mean_absolute_difference_in_changes_between_members_as_percent_of_their_mean_size": 11.1}, "RPBE against r²SCAN+rVV10": {"on_each_member's_sign": {"agree": 0, "disagree": 2, "too_close_to_tell": 1}, "on_each_pair's_order": {"agree": 3, "disagree": 0}, "mean_difference": 0.827, "mean_absolute_difference_as_percent_of_the_mean_size": 516.7, "mean_absolute_difference_in_changes_between_members_as_percent_of_their_mean_size": 13.9}, "ωB97M-V on a cluster against r²SCAN+rVV10": {"on_each_member's_sign": {"agree": 2, "disagree": 0, "too_close_to_tell": 1}, "on_each_pair's_order": {"agree": 3, "disagree": 0}, "mean_difference": 0.05, "mean_absolute_difference_as_percent_of_the_mean_size": 31.2, "mean_absolute_difference_in_changes_between_members_as_percent_of_their_mean_size": 11.1}}}, {"quantity": "the adsorption energy, in eV", "methods_and_checks": ["Plane-wave PAW DFT on slabs in VASP 6.6.1, with no zero-point terms. A learned potential proposed the structures, r²SCAN+rVV10 converged them, and any other method is a single point on those. This sort of step missed our check against measurements. Against 4 measured apparent activation energies, of silanes with silica's OH and of water with Al–CH₃, with zero-point terms added, r²SCAN+rVV10 was off by 0.27 eV on average (31% of their mean size), and too low in 2. On the same structures the error was 0.26 eV (30%) in HSE06-D3(BJ), 0.28 eV (33%) in rev-vdW-DF2, 0.48 eV (56%) in RPBE. Of 5 differences over 0.3 eV between those cases, r²SCAN+rVV10 had the right sign in 3, and was off by 0.45 eV (55%) on average. One reference was measured in supercritical CO₂, and one is our slope through two measured rates. No barrier of a metal precursor, or on a nitride, was checked. As a rough test of energies, one molecule's ligand exchanges in r²SCAN+rVV10 released this share of a whole cycle's measured heat, which includes the film's condensation: 72% for Al₂O₃. These checks, and any counts of repeated searches, are from calculations in our DFT code, another code. On our DFT code's structures for 81 cases, VASP's barriers and energies differed from that code's by a mean 0.016 eV in r²SCAN+rVV10 (1.4% of their mean size), by 0.009 eV or less in HSE06-D3(BJ) and RPBE (under 1%), and by 0.031 eV in rev-vdW-DF2 (3%). In the 38 quickest of 64 cases that were repeated whole, r²SCAN+rVV10's values differed by a median 0.013 eV (1%). But three of those searches ended with another path or site, and had values up to fourfold, or 1.5 eV, apart. RPBE has no dispersion term, so can put a state that dispersion binds, as it does a large adsorbed molecule, far too high. The methods' agreement is therefore also counted without it. A value “on a cluster” is a hybrid's on the slab, corrected to the named method on a cluster that is cut from it, and so isn't independent of that hybrid's."], "members": [{"member": "SiCl₄", "r²SCAN+rVV10": -0.85, "CCSD(T) on a cluster": -0.73, "HSE06-D3(BJ)": -0.82, "rev-vdW-DF2": -0.8, "RPBE": 0.0, "ωB97M-V on a cluster": -0.78}, {"member": "SiHCl₃", "r²SCAN+rVV10": -0.82, "CCSD(T) on a cluster": -0.71, "HSE06-D3(BJ)": -0.8, "rev-vdW-DF2": -0.75, "RPBE": 0.07, "ωB97M-V on a cluster": -0.76}, {"member": "Si₂Cl₆", "note": "Its adsorbed state lies past the path's highest saddle, and isn't the one in which the gas first binds.", "r²SCAN+rVV10": -1.12, "CCSD(T) on a cluster": -0.92, "HSE06-D3(BJ)": -1.08, "rev-vdW-DF2": -1.05, "RPBE": -0.11, "ωB97M-V on a cluster": -1.03}], "agreement": {"margin": 0.03, "all methods but CCSD(T) on a cluster and RPBE and ωB97M-V on a cluster": {"on_each_member's_sign": {"agree": 3, "disagree": 0}, "on_each_pair's_order": {"agree": 2, "disagree": 0, "too_close_to_tell": 1}}, "all methods": {"on_each_member's_sign": {"agree": 1, "disagree": 1, "too_close_to_tell": 1}, "on_each_pair's_order": {"agree": 2, "disagree": 0, "too_close_to_tell": 1}}, "HSE06-D3(BJ) against r²SCAN+rVV10": {"on_each_member's_sign": {"agree": 3, "disagree": 0}, "on_each_pair's_order": {"agree": 2, "disagree": 0, "too_close_to_tell": 1}, "mean_difference": 0.03, "mean_absolute_difference_as_percent_of_the_mean_size": 3.2, "mean_absolute_difference_in_changes_between_members_as_percent_of_their_mean_size": 6.7}, "rev-vdW-DF2 against r²SCAN+rVV10": {"on_each_member's_sign": {"agree": 3, "disagree": 0}, "on_each_pair's_order": {"agree": 2, "disagree": 0, "too_close_to_tell": 1}, "mean_difference": 0.0633, "mean_absolute_difference_as_percent_of_the_mean_size": 6.8, "mean_absolute_difference_in_changes_between_members_as_percent_of_their_mean_size": 6.7}, "CCSD(T) on a cluster against r²SCAN+rVV10": {"on_each_member's_sign": {"agree": 3, "disagree": 0}, "on_each_pair's_order": {"agree": 2, "disagree": 0, "too_close_to_tell": 1}, "mean_difference": 0.143, "mean_absolute_difference_as_percent_of_the_mean_size": 15.4, "mean_absolute_difference_in_changes_between_members_as_percent_of_their_mean_size": 30.0}, "RPBE against r²SCAN+rVV10": {"on_each_member's_sign": {"agree": 1, "disagree": 1, "too_close_to_tell": 1}, "on_each_pair's_order": {"agree": 2, "disagree": 0, "too_close_to_tell": 1}, "mean_difference": 0.917, "mean_absolute_difference_as_percent_of_the_mean_size": 98.6, "mean_absolute_difference_in_changes_between_members_as_percent_of_their_mean_size": 53.3}, "ωB97M-V on a cluster against r²SCAN+rVV10": {"on_each_member's_sign": {"agree": 3, "disagree": 0}, "on_each_pair's_order": {"agree": 2, "disagree": 0, "too_close_to_tell": 1}, "mean_difference": 0.0733, "mean_absolute_difference_as_percent_of_the_mean_size": 7.9, "mean_absolute_difference_in_changes_between_members_as_percent_of_their_mean_size": 10.0}}}, {"quantity": "the reaction energy, in eV", "methods_and_checks": ["Plane-wave PAW DFT on slabs in VASP 6.6.1, with no zero-point terms. A learned potential proposed the structures, r²SCAN+rVV10 converged them, and any other method is a single point on those. This sort of step missed our check against measurements. Against 4 measured apparent activation energies, of silanes with silica's OH and of water with Al–CH₃, with zero-point terms added, r²SCAN+rVV10 was off by 0.27 eV on average (31% of their mean size), and too low in 2. On the same structures the error was 0.26 eV (30%) in HSE06-D3(BJ), 0.28 eV (33%) in rev-vdW-DF2, 0.48 eV (56%) in RPBE. Of 5 differences over 0.3 eV between those cases, r²SCAN+rVV10 had the right sign in 3, and was off by 0.45 eV (55%) on average. One reference was measured in supercritical CO₂, and one is our slope through two measured rates. No barrier of a metal precursor, or on a nitride, was checked. As a rough test of energies, one molecule's ligand exchanges in r²SCAN+rVV10 released this share of a whole cycle's measured heat, which includes the film's condensation: 72% for Al₂O₃. These checks, and any counts of repeated searches, are from calculations in our DFT code, another code. On our DFT code's structures for 81 cases, VASP's barriers and energies differed from that code's by a mean 0.016 eV in r²SCAN+rVV10 (1.4% of their mean size), by 0.009 eV or less in HSE06-D3(BJ) and RPBE (under 1%), and by 0.031 eV in rev-vdW-DF2 (3%). In the 38 quickest of 64 cases that were repeated whole, r²SCAN+rVV10's values differed by a median 0.013 eV (1%). But three of those searches ended with another path or site, and had values up to fourfold, or 1.5 eV, apart. RPBE has no dispersion term, so can put a state that dispersion binds, as it does a large adsorbed molecule, far too high. The methods' agreement is therefore also counted without it. A value “on a cluster” is a hybrid's on the slab, corrected to the named method on a cluster that is cut from it, and so isn't independent of that hybrid's."], "members": [{"member": "SiCl₄", "r²SCAN+rVV10": -0.19, "HSE06-D3(BJ)": -0.14, "rev-vdW-DF2": -0.16, "RPBE": -0.05}, {"member": "SiHCl₃", "r²SCAN+rVV10": -0.07, "HSE06-D3(BJ)": -0.02, "rev-vdW-DF2": -0.05, "RPBE": 0.09}, {"member": "Si₂Cl₆", "r²SCAN+rVV10": -0.21, "CCSD(T) on a cluster": -0.04, "HSE06-D3(BJ)": -0.15, "rev-vdW-DF2": -0.18, "RPBE": -0.11, "ωB97M-V on a cluster": -0.07}], "agreement": {"margin": 0.03, "all methods but RPBE and CCSD(T) on a cluster and ωB97M-V on a cluster": {"on_each_member's_sign": {"agree": 2, "disagree": 0, "too_close_to_tell": 1}, "on_each_pair's_order": {"agree": 2, "disagree": 0, "too_close_to_tell": 1}}, "all methods": {"on_each_member's_sign": {"agree": 2, "disagree": 1}, "on_each_pair's_order": {"agree": 2, "disagree": 0, "too_close_to_tell": 1}}, "HSE06-D3(BJ) against r²SCAN+rVV10": {"on_each_member's_sign": {"agree": 2, "disagree": 0, "too_close_to_tell": 1}, "on_each_pair's_order": {"agree": 2, "disagree": 0, "too_close_to_tell": 1}, "mean_difference": 0.0533, "mean_absolute_difference_as_percent_of_the_mean_size": 34.0, "mean_absolute_difference_in_changes_between_members_as_percent_of_their_mean_size": 7.1}, "rev-vdW-DF2 against r²SCAN+rVV10": {"on_each_member's_sign": {"agree": 3, "disagree": 0}, "on_each_pair's_order": {"agree": 2, "disagree": 0, "too_close_to_tell": 1}, "mean_difference": 0.0267, "mean_absolute_difference_as_percent_of_the_mean_size": 17.0, "mean_absolute_difference_in_changes_between_members_as_percent_of_their_mean_size": 7.1}, "RPBE against r²SCAN+rVV10": {"on_each_member's_sign": {"agree": 2, "disagree": 1}, "on_each_pair's_order": {"agree": 2, "disagree": 0, "too_close_to_tell": 1}, "mean_difference": 0.133, "mean_absolute_difference_as_percent_of_the_mean_size": 85.1, "mean_absolute_difference_in_changes_between_members_as_percent_of_their_mean_size": 42.9}}}]}